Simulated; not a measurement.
{"formula": "Sc2AsTe", "space_group": "R3m", "property": "plasma frequency and Fermi velocity", "method": {"name": "r²SCAN", "program": "The DFT code and BoltzTraP2 26.3.1", "known_error": "In our tests on 28 metals, its plasma frequencies missed the measured ones by 13% in the median and were mostly too high, most of all in the magnets Fe and FeSn, at 1.7 and 2.6 times the measured."}, "notes": ["BoltzTraP2 interpolated the bands from 266 irreducible k-points. The sums over the Fermi surface are at 300 K, without spin–orbit coupling. The plasma frequency is Drude's, unscreened. All electrons are taken to have one mean free path λ, which isn't calculated. Correlations that make electrons heavier are left out."], "caution": "The crystal's structure or ground state is in some doubt; see the notes after the results.", "structure": {"cell": {"a": 3.932, "c": 20.615}, "sites": [["Sc", "3a", 0, 0, 0], ["Sc", "3a", 0, 0, 0.1909], ["As", "3a", 0, 0, 0.5928], ["Te", "3a", 0, 0, 0.763]], "relaxed_in": "r²SCAN", "starting_structure": "a calculated one from the Alexandria database"}, "values": {"plasma_frequency_eV": 2.88, "rms_fermi_velocity_1e5_m_per_s": 3.54, "resistivity_times_mean_free_path_1e-16_ohm_m2": 21.9, "lowest_plasma_frequency_eV": 1.36, "highest_plasma_frequency_eV": 3.39, "resistivity_times_mean_free_path_along_best_axis_1e-16_ohm_m2": 16.2, "resistivity_times_mean_free_path_along_worst_axis_1e-16_ohm_m2": 72.9}, "ground_state": {"method": "r²SCAN", "program": "dft", "energy_above_hull_meV_per_atom": 82, "magnetic_order": "none"}, "notes_on_the_results": {"notes": ["The plasma frequency is 3.39 eV in the ab plane and 1.36 along c, with a root mean square of 2.88. On their own k-mesh, these sums have 0.58 states per eV and atom at the Fermi level.", "The resistivity times λ is 16.2 × 10⁻¹⁶ Ω m² in the ab plane and 72.9 along c, with a harmonic mean of 21.9.", "The remaining notes are on the crystal's structure and ground state.", "The crystal lies 82 meV per atom above another structure of this formula, one built by analogy with a form of Sc₂AsSe, in space group P6_3/mmc."]}, "run_times": {"this_property": ["r²SCAN single point with band energies, 3 runs (4 atoms, 500 k-points): from 11 s (bands at 98 k-points) to 23 s (bands at 320 k-points) on 4 vCPUs (AMD EPYC), summing to 49 s.", "BoltzTraP2, band interpolation and Boltzmann transport, 2 runs (4 atoms, 1 band): 3 s (98 irreducible k-points) and 3 s (266 irreducible k-points) on 4 vCPUs (AMD EPYC).", "Together these used 3.7 vCPU-minutes."]}}